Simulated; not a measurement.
{"step": "CF* → C* + F*", "face": "Pt(111)", "about": "Part of a network of reactions for the thermal atomic layer deposition of Pt on itself. The slab was cut from the crystal at rev-vdW-DF2's lattice (a = 3.954 Å), and is 6.8 Å thick, with its lowest 50% of atoms held. In rev-vdW-DF2's tests of this slab with Cl, CO and an adatom, a finer k-mesh than the energies' moved an energy of adsorption by up to 0.02 eV (1.5%), a wider cell (where the site was the same) by 0.03 eV (1.7%), and more held layers by 0.04 eV (2.7%), where the percentages are of those energies' mean size.", "method": "Plane-wave PAW DFT in our DFT code. rev-vdW-DF2 made the structures and vibrations, from starts that learned potentials proposed, and r²SCAN+rVV10, optB88-vdW and RPBE are single points on those structures. optB88-vdW is close kin to rev-vdW-DF2, so their agreement shows little, and RPBE has no dispersion, so it binds large fragments too weakly. A star marks what is adsorbed. Each fragment is alone in its cell on a clean face, where a film that grows is crowded and rough. Energies are electronic, with no zero-point energy unless they say so. The slab is Pt76, with its lowest 38 atoms held, in a cell of 1.29 nm² by 22.5 Å, with a dipole correction. Its k-mesh is 2×2 shifted for structures and 3×3 shifted for energies, which are extrapolated from a Gaussian smearing of 0.2 eV. Each energy had a search for lower electronic states. rev-vdW-DF2's also tested for a magnet, and the other methods have spin only where it found one. Wavenumbers are with the slab held still, so by the reduced mass the stretch of a bond to one of its atoms is too low, by up to about half where that atom is much the lighter. Reactants and products are each at their lowest found, and apart, from runs that aren't among those timed here. Atoms count as bonded within 1.22 times the sum of their covalent radii plus 0.1 Å, and hollows of different stacking aren't told apart.", "search": "The learned potential PET-MAD began 18 scans and 40 guesses with the bonds half made, and refined the lowest, which it also tried at 24 other places. Another learned potential climbed from 32 copies of the lowest tops. DFT tried 2 of the lowest paths, and a lower one may exist. Moves between sites and conformers are taken to be faster than the step. One calculator jumped between all these structures, which is the likely cause of any warning on its trajectory's energy.", "known_errors": ["Against 15 barriers of small molecules on Ru, Rh, Ir and NiAl, derived from measurements (three are those of functionals that match molecular beams, one of them RPBE), the mean absolute error was 0.41 eV (46% of the mean size) in rev-vdW-DF2, 0.50 (55%) in r²SCAN+rVV10, 0.35 (39%) in optB88-vdW and 0.16 (18%) in RPBE. On average rev-vdW-DF2 put the 7 from the gas 0.56 eV (77%) too low, the 5 splittings on the surface 0.29 eV (31%) too low and the 3 recombinations 0.28 eV (22%) too high. In rev-vdW-DF2, 29 differences between them of over 0.2 eV (0.87 on average) were 58% off, and 86% had the right sign. So rev-vdW-DF2 missed our pass mark (0.2 eV and 25%, with differences under 50% off and 85% right in sign). RPBE met it. Trends between faces are barely tested. No measured case had a halogen, a precursor or a large ligand, or was on Mo or a silicide.", "A random 162 steps were searched again on PET-MAD alone, about three times as hard and from another seed. In rev-vdW-DF2 its top was over 0.1 eV lower (about 14% of a typical barrier) in 24, and that much higher in 11. Only 10 of the lower ones were converged saddles that lead to the products, and those were at most 0.5 eV lower.", "As a test of the program alone, VASP made r²SCAN+rVV10 single points on the same structures for 1099 steps of smaller fragments without spin. Its barriers differed from our DFT code's by a mean 0.004 eV (0.6% of their mean size), and by at most 0.03."], "outcome": "The top is a saddle that was converged on DFT's forces, with a negative curvature along its mode. DFT relaxations from its two sides gave the structures before and after it. Those could stop at 0.05 eV/Å, so either may be a shelf and no true minimum.", "top_above_the_reactants_eV": {"rev-vdW-DF2": 1.81, "r²SCAN+rVV10": 1.78, "optB88-vdW": 1.8, "RPBE": 1.94, "range": "0.16 eV, 9% of their mean size (0.03 eV without RPBE)"}, "reaction_energy_eV": {"rev-vdW-DF2": 1.13, "r²SCAN+rVV10": 0.99, "optB88-vdW": 1.11, "RPBE": 1.23, "range": "0.24 eV, 22% of their mean size (0.14 eV without RPBE)", "signs": "agree"}, "rates": {"about": "By transition-state theory, at kT/h over the highest in free energy of the top and the two sides, with no tunnelling, diffusion or count of equivalent paths. Where two fragments meet, a constant is per site, and is to be multiplied by both coverages. The adsorbate's atoms vibrate harmonically on a rigid slab, with imaginary modes and those under 50 cm⁻¹ raised to that, which understates the entropy of what is loosely bound.", "°C": [200, 300, 400], "forward": {"rev-vdW-DF2_zero_point_change_to_the_top_eV": -0.05, "rev-vdW-DF2_prefactor_over_the_top_at_300_°C_per_s": "9.6e+12", "log10_rate_constant_per_s": {"rev-vdW-DF2": [-5.8, -2.5, -0.1], "r²SCAN+rVV10": [-5.5, -2.2, 0.1], "optB88-vdW": [-5.8, -2.4, -0.1], "RPBE": [-7.2, -3.6, -1.1], "range": [1.7, 1.4, 1.2], "range_without_RPBE": [0.3, 0.3, 0.2]}}, "backward": {"rev-vdW-DF2_zero_point_change_to_the_top_eV": -0.02, "rev-vdW-DF2_prefactor_over_the_top_at_300_°C_per_s": "2.8e+12", "log10_rate_constant_per_s": {"rev-vdW-DF2": [5.4, 6.6, 7.5], "r²SCAN+rVV10": [4.2, 5.7, 6.7], "optB88-vdW": [5.2, 6.5, 7.4], "RPBE": [5.0, 6.3, 7.3], "range": [1.2, 0.9, 0.8], "range_without_RPBE": [1.2, 0.9, 0.8]}}}, "in_rev-vdW-DF2": {"apart": {"CF*": "C to 3 Pt", "C*": "C to 3 Pt", "F*": "F to 1 Pt"}, "along_the_path": {"before": {"eV_against_the_top_on_the_structures_mesh": -1.79, "parting_C1–F2_Å": 1.33, "bonded": "C to 3 Pt"}, "top": {"eV_against_the_top_on_the_structures_mesh": 0.0, "parting_C1–F2_Å": 2.03, "bonded": "C to 3 Pt; F to 1 Pt"}, "after": {"eV_against_the_top_on_the_structures_mesh": -0.34, "parting_C1–F2_Å": 2.94, "bonded": "C to 3 Pt; F to 1 Pt"}}, "at_the_top": {"bonds_to_the_slab_Å": {"C1–Pt(s)": [1.88, 1.88, 1.96], "F2–Pt(s)": [2.14]}, "bader_charge_e": -0.62, "bader_charges_e": {"C1": -0.1, "F2": -0.52}, "work_function_eV": {"clean": 5.95, "with_it": 6.28}, "d_band_centre_of_the_bonded_atoms_when_clean_eV": -2.18, "largest_move_of_a_slab_atom_Å": 0.29, "wavenumbers_cm-1": "187i 101 316 374 598 700", "structure_Å": "C1 0.00 0.00 0.69; F2 -0.81 1.09 2.19; Pt(s) -0.74 -1.63 0.11; Pt(s) -1.11 1.51 0.12; Pt(s) 1.77 0.24 0.11"}}, "run_times": ["a search for a fragment's poses with the learned potential PET-MAD (78 atoms): 137 s on 16 vCPUs (AMD EPYC).", "a search for a step's saddles with the learned potential PET-MAD (78 atoms): 426 s on 16 vCPUs (AMD EPYC).", "rev-vdW-DF2 search for a saddle and its ends in our DFT code, with the learned potential PET-MAD choosing the steps (78 atoms): 1,265 s on 16 vCPUs (Intel Xeon).", "rev-vdW-DF2 relaxation of a slab in our DFT code (76 atoms): 85 s on 16 vCPUs (Intel Xeon).", "rev-vdW-DF2 single point on a slab in our DFT code, with a search for lower electronic states, 3 runs (76 to 78 atoms): 46 to 905 s each on 16 vCPUs (AMD EPYC, Intel Xeon).", "r²SCAN+rVV10 single point on a slab in our DFT code, with a search for lower electronic states, 2 runs (76 to 78 atoms): 208 to 263 s each on 16 vCPUs (AMD EPYC).", "optB88-vdW single point on a slab in our DFT code, with a search for lower electronic states, 2 runs (76 to 78 atoms): 71 to 92 s each on 16 vCPUs (AMD EPYC, Intel Xeon).", "RPBE single point on a slab in our DFT code, with a search for lower electronic states, 2 runs (76 to 78 atoms): 78 to 105 s each on 16 vCPUs (AMD EPYC, Intel Xeon).", "searches for saddles and their ends with a learned potential, and not DFT (78 atoms): 12 s on one shared H100.", "rev-vdW-DF2 force constants of an adsorbate by finite differences in our DFT code (78 atoms): 275 s on 16 vCPUs (Intel Xeon)."]}